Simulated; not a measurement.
{"formula": "Rb2Al2O(PO4)2", "space_group": "P-1", "property": "band gap", "method": {"name": "HSE06, without phonons or spin–orbit coupling, but for the values that name the coupling", "program": "dft"}, "notes": ["Coordinates of k are in the reciprocal axes of the conventional cell."], "values": {"band_gap_eV": 6.71, "gap_type": "indirect", "valence_top_at": "zone-boundary point k = (−0.5, 0.5, 0.5)", "conduction_bottom_at": "Γ", "least_direct_gap_eV": 6.9, "least_direct_gap_at": "Γ", "band_gap_with_spin_orbit_eV": 6.72}, "structure": {"cell": {"a": 4.858, "b": 7.076, "c": 7.688, "alpha": 97.11, "beta": 107.3, "gamma": 108.62}, "sites": [["Rb", "2i", 0.2138, 0.8061, 0.6511], ["Al", "2i", 0.1642, 0.2383, 0.9721], ["P", "2i", 0.3832, 0.6564, 0.2369], ["O", "1a", 0, 0, 0], ["O", "2i", 0.0701, 0.6866, 0.2063], ["O", "2i", 0.3027, 0.4208, 0.1882], ["O", "2i", 0.3947, 0.2393, 0.5675], ["O", "2i", 0.5058, 0.7464, 0.087]], "relaxed_in": "r²SCAN", "starting_structure": "a calculated one from the Open Quantum Materials Database"}, "ground_state": {"method": "r²SCAN", "program": "dft", "energy_above_hull_meV_per_atom": 11, "band_gap_eV": 5.64, "magnetic_order": "none"}, "notes_on_the_results": {"notes": ["The gap with spin–orbit coupling is HSE06's, plus the 0.01 eV that the coupling adds to the gap in r²SCAN on this structure."], "on_the_method": {"known_error": "In our tests on 19 crystals other than halides to which it gave over 6 eV, HSE06 missed the measured gap, mostly an edge of absorption, by 0.65 eV on average, and was usually too narrow."}}, "run_times": {"this_property": ["HSE06 single point with band energies (15 atoms, 24 k-points, bands at 5 k-points): 15 s on 16 vCPUs (Intel Xeon).", "r²SCAN+SOC single point with band energies (15 atoms, 48 k-points, with a search for the band edges over many further k-points): 20 s on 16 vCPUs (Intel Xeon).", "Together these used 9.3 vCPU-minutes.", "Of these, the runs added for a study of the band edges with spin–orbit coupling (methods run: r²SCAN+SOC) used 5.3 vCPU-minutes.", "A calculation may also rest on runs that weren't added for it."]}}